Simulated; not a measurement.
{"material": "Sb(0001) on VSi₂(0001) (C40 structure)", "family": "metal films on silicides and a germanide", "design": {"metal": "Sb(0001)", "substrate": "VSi2(0001)"}, "interface": "Sb(0001) on VSi₂(0001) (C40 structure)", "metal_structure": "α-arsenic", "model": "A clean film on a clean face, at 0 K. It is strained to a common cell with at least six of its atoms to a layer, and never to a smaller one or a multiple of that, even where the two lattices match, so it usually meets the face at many different sites. The work of adhesion is the work to part them, or twice the metal's surface energy if that is less. The contact angle follows from it by the Young–Dupré equation.", "method": "r²SCAN+rVV10 with PAW at 450 eV, in the DFT code. The learned potential PET-MAD searched for the face's reconstruction and the film's placing, and DFT relaxed the lowest that it found, with the ceramic's lower half held and the film's outer layers rigid. There is no dipole correction. The metal's surface energy is for the film's own strain, by r²SCAN+rVV10, with its own PAW datasets and a smooth cutoff centred on 300 eV. The crystal was strained in the plane as the film is, and its planes' spacing was relaxed. A slab of eight such planes, with one cell in the plane and so no room to reconstruct, was relaxed, and counted from that crystal. With no strain that method gives 0.29 J/m², against 0.30 at 450 eV in the DFT code. Each material's crystal, the ceramic's surface energy and an insulator's band edges were calculated once beforehand, and aren't among this design's timed runs. The crystals and edges are from the DFT code, and a surface energy whose method isn't given above is from the DFT code.", "check_against_measurements": {"summary": "No measurement of wetting was found for these crystals, so the values are unchecked. On insulating oxides and halides, the same method's changes were 0.73 J/m² off, against 0.84 for predicting none.", "properties": {}}, "caution": "Some of these results are doubtful; see the notes after them.", "work_of_adhesion_J_per_m2": 0.72, "work_to_part_J_per_m2": 1.26, "work_to_part_before_sides_relax_J_per_m2": 1.98, "work_to_part_by_PET_MAD_J_per_m2": 1.07, "given_back_as_sides_relax_J_per_m2": {"film": 0.65, "ceramic": 0.07}, "contact_angle_degrees": 0, "metal_surface_energy_J_per_m2": 0.36, "ceramic_surface_energy_mean_of_both_faces_J_per_m2": 2.53, "first_layer_above_highest_ceramic_atom_angstrom": 2.27, "first_layer_to_nearest_ceramic_atom": {"Sb–V": {"least_angstrom": 2.65, "mean_angstrom": 2.78, "film_atoms": 7, "film_atoms_near_the_least": 5, "near_means_within_angstrom": 0.35}, "Sb–Si": {"least_angstrom": 2.58, "mean_angstrom": 2.94, "film_atoms": 7, "film_atoms_near_the_least": 4, "near_means_within_angstrom": 0.35}}, "in_the_top_angstrom_of_a_cell_of_the_bare_face": "2 Si and 1 V", "area_angstrom2": 124.0, "film_principal_strains": [0.0449, 0.0449], "angle_as_laid_between_film_shortest_in_plane_bond_and_face_shortest_repeat_degrees": 21.8, "k_mesh": [3, 3, 1], "crystals": ["VSi₂ is indexed in P6422, with a = 4.522 Å, c = 6.320 Å, as DFT relaxed it. It started from the Crystallography Open Database's entry 1532198, which PET-MAD relaxed first.", "Sb is indexed in R-3m, with a = 4.328 Å, c = 11.344 Å, as DFT relaxed it. It started from the Crystallography Open Database's entry 9009655, which PET-MAD relaxed first."], "structure_relaxed_by_PET_MAD": {"cell_angstrom": [[2.261, -11.748, 0.0], [11.305, -3.916, 0.0], [0.0, 0.0, 33.157]], "elements": ["V", "V", "V", "V", "V", "V", "V", "Si", "Si", "Si", "Si", "Si", "Si", "Si", "Si", "Si", "Si", "Si", "Si", "Si", "Si", "V", "V", "V", "V", "V", "V", "V", "Si", "Si", "Si", "Si", "Si", "Si", "Si", "Si", "Si", "Si", "Si", "Si", "Si", "Si", "V", "V", "V", "V", "V", "V", "V", "Si", "Si", "Si", "Si", "Si", "Si", "Si", "Si", "Si", "Si", "Si", "Si", "Si", "Si", "V", "V", "V", "V", "V", "V", "V", "Si", "Si", "Si", "Si", "Si", "Si", "Si", "Si", "Si", "Si", "Si", "Si", "Si", "Si", "V", "V", "V", "V", "V", "V", "V", "Si", "Si", "Si", "Si", "Si", "Si", "Si", "Si", "Si", "Si", "Si", "Si", "Si", "Si", "V", "V", "V", "V", "V", "V", "V", "Si", "Si", "Si", "Si", "Si", "Si", "Si", "Si", "Si", "Si", "Si", "Si", "Si", "Si", "Sb", "Sb", "Sb", "Sb", "Sb", "Sb", "Sb", "Sb", "Sb", "Sb", "Sb", "Sb", "Sb", "Sb", "Sb", "Sb", "Sb", "Sb", "Sb", "Sb", "Sb", "Sb", "Sb", "Sb", "Sb", "Sb", "Sb", "Sb", "Sb", "Sb", "Sb", "Sb", "Sb", "Sb", "Sb", "Sb", "Sb", "Sb", "Sb", "Sb", "Sb", "Sb"], "positions_angstrom": [[9.046, -11.747, 5.642], [4.524, -11.747, 5.642], [6.785, -7.831, 5.642], [2.263, -7.831, 5.642], [4.524, -3.915, 5.642], [11.307, -7.831, 5.642], [9.046, -3.915, 5.642], [6.766, -10.419, 5.501], [2.244, -10.419, 5.501], [4.505, -6.503, 5.501], [11.288, -10.419, 5.501], [2.244, -2.587, 5.501], [9.027, -6.503, 5.501], [6.766, -2.587, 5.501], [9.066, -9.16, 5.5], [4.544, -9.16, 5.5], [6.805, -5.244, 5.5], [2.283, -5.244, 5.5], [6.805, -13.076, 5.5], [11.327, -5.244, 5.5], [11.327, -13.076, 5.5], [10.176, -9.79, 7.688], [5.654, -9.79, 7.688], [7.915, -5.874, 7.688], [3.393, -5.874, 7.688], [7.915, -13.706, 7.688], [1.132, -1.958, 7.688], [12.437, -13.706, 7.688], [7.951, -8.47, 7.658], [3.429, -8.47, 7.658], [5.69, -4.554, 7.658], [1.168, -4.554, 7.658], [5.69, -12.386, 7.658], [10.212, -4.554, 7.658], [10.212, -12.386, 7.658], [7.879, -11.11, 7.658], [3.357, -11.11, 7.658], [5.618, -7.194, 7.658], [12.401, -11.11, 7.658], [3.357, -3.278, 7.658], [10.14, -7.194, 7.658], [7.879, -3.278, 7.658], [7.913, -9.79, 9.778], [3.391, -9.79, 9.778], [5.652, -5.874, 9.778], [1.13, -5.874, 9.778], [3.391, -1.958, 9.778], [10.174, -5.874, 9.778], [10.174, -13.706, 9.778], [10.2, -11.11, 9.778], [5.678, -11.11, 9.778], [7.939, -7.194, 9.778], [3.417, -7.194, 9.778], [5.678, -3.278, 9.778], [1.156, -3.278, 9.778], [12.461, -15.026, 9.778], [5.627, -8.47, 9.778], [12.41, -12.386, 9.778], [3.366, -4.554, 9.778], [10.149, -8.47, 9.778], [1.105, -0.638, 9.778], [7.888, -4.554, 9.778], [7.888, -12.386, 9.778], [9.04, -11.748, 11.884], [4.522, -11.75, 11.885], [6.783, -7.832, 11.884], [2.26, -7.835, 11.878], [4.52, -3.914, 11.886], [11.299, -7.831, 11.88], [9.044, -3.921, 11.887], [6.783, -10.472, 11.873], [2.268, -10.479, 11.873], [4.529, -6.558, 11.874], [11.31, -10.474, 11.876], [2.257, -2.638, 11.89], [9.045, -6.556, 11.891], [6.788, -2.645, 11.882], [9.035, -9.101, 11.882], [4.519, -9.108, 11.876], [6.785, -5.194, 11.889], [2.266, -5.195, 11.865], [6.772, -13.02, 11.888], [11.306, -5.199, 11.893], [11.306, -13.028, 11.868], [10.17, -9.797, 13.953], [5.653, -9.787, 13.956], [7.916, -5.875, 14.002], [3.392, -5.876, 13.95], [7.915, -13.701, 13.963], [1.131, -1.96, 14.011], [12.433, -13.717, 13.944], [7.937, -8.469, 14.02], [3.421, -8.46, 13.983], [5.673, -4.544, 13.992], [1.154, -4.587, 13.94], [5.67, -12.371, 14.022], [10.2, -4.553, 14.001], [10.192, -12.421, 13.971], [7.888, -11.075, 13.986], [3.365, -11.102, 13.974], [5.63, -7.19, 13.984], [12.411, -11.145, 13.983], [3.363, -3.273, 13.997], [10.149, -7.212, 14.006], [7.886, -3.281, 14.006], [7.905, -9.79, 16.134], [3.409, -9.774, 16.03], [5.621, -5.86, 16.039], [1.152, -5.911, 16.018], [3.347, -1.967, 16.083], [10.192, -5.883, 16.049], [10.171, -13.69, 16.094], [10.328, -11.106, 16.004], [5.629, -11.036, 16.167], [7.873, -7.199, 16.187], [3.375, -7.186, 16.114], [5.628, -3.266, 16.111], [1.11, -3.395, 16.064], [12.467, -14.998, 16.113], [5.644, -8.463, 16.098], [12.492, -12.435, 16.138], [3.364, -4.571, 16.1], [10.183, -8.492, 16.135], [1.132, -0.565, 16.14], [7.885, -4.556, 16.149], [7.772, -12.394, 16.028], [14.654, -17.8, 18.371], [18.528, -21.158, 18.627], [21.584, -24.373, 18.739], [25.503, -25.93, 18.644], [17.221, -25.297, 18.685], [20.126, -28.999, 18.571], [22.03, -18.432, 18.613], [16.062, -20.374, 19.986], [19.104, -23.558, 20.071], [22.604, -27.303, 18.261], [26.133, -28.423, 20.121], [18.245, -27.505, 20.278], [19.628, -18.952, 20.21], [22.595, -21.474, 18.481], [13.511, -15.518, 22.365], [17.064, -18.315, 22.365], [20.617, -21.112, 22.365], [24.17, -23.91, 22.365], [16.418, -22.791, 22.365], [19.971, -25.588, 22.365], [23.524, -28.385, 22.365], [14.48, -17.942, 23.876], [18.033, -20.739, 23.876], [21.586, -23.536, 23.876], [25.139, -26.334, 23.876], [17.387, -25.215, 23.876], [20.94, -28.012, 23.876], [22.232, -19.061, 23.876], [15.449, -20.366, 26.147], [19.002, -23.164, 26.147], [22.555, -25.961, 26.147], [26.108, -28.758, 26.147], [18.356, -27.639, 26.147], [19.648, -18.688, 26.147], [23.201, -21.485, 26.147], [13.511, -15.518, 27.657], [17.064, -18.315, 27.657], [20.617, -21.112, 27.657], [24.17, -23.91, 27.657], [16.418, -22.791, 27.657], [19.971, -25.588, 27.657], [23.524, -28.385, 27.657]]}, "structure_relaxed_by_DFT": {"cell_angstrom": [[2.261, -11.748, 0.0], [11.305, -3.916, 0.0], [0.0, 0.0, 33.157]], "elements": ["V", "V", "V", "V", "V", "V", "V", "Si", "Si", "Si", "Si", "Si", "Si", "Si", "Si", "Si", "Si", "Si", "Si", "Si", "Si", "V", "V", "V", "V", "V", "V", "V", "Si", "Si", "Si", "Si", "Si", "Si", "Si", "Si", "Si", "Si", "Si", "Si", "Si", "Si", "V", "V", "V", "V", "V", "V", "V", "Si", "Si", "Si", "Si", "Si", "Si", "Si", "Si", "Si", "Si", "Si", "Si", "Si", "Si", "V", "V", "V", "V", "V", "V", "V", "Si", "Si", "Si", "Si", "Si", "Si", "Si", "Si", "Si", "Si", "Si", "Si", "Si", "Si", "V", "V", "V", "V", "V", "V", "V", "Si", "Si", "Si", "Si", "Si", "Si", "Si", "Si", "Si", "Si", "Si", "Si", "Si", "Si", "V", "V", "V", "V", "V", "V", "V", "Si", "Si", "Si", "Si", "Si", "Si", "Si", "Si", "Si", "Si", "Si", "Si", "Si", "Si", "Sb", "Sb", "Sb", "Sb", "Sb", "Sb", "Sb", "Sb", "Sb", "Sb", "Sb", "Sb", "Sb", "Sb", "Sb", "Sb", "Sb", "Sb", "Sb", "Sb", "Sb", "Sb", "Sb", "Sb", "Sb", "Sb", "Sb", "Sb", "Sb", "Sb", "Sb", "Sb", "Sb", "Sb", "Sb", "Sb", "Sb", "Sb", "Sb", "Sb", "Sb", "Sb"], "positions_angstrom": [[9.046, -11.747, 5.642], [4.524, -11.747, 5.642], [6.785, -7.831, 5.642], [2.263, -7.831, 5.642], [4.524, -3.915, 5.642], [11.307, -7.831, 5.642], [9.046, -3.915, 5.642], [6.766, -10.419, 5.501], [2.244, -10.419, 5.501], [4.505, -6.503, 5.501], [11.288, -10.419, 5.501], [2.244, -2.587, 5.501], [9.027, -6.503, 5.501], [6.766, -2.587, 5.501], [9.066, -9.16, 5.5], [4.544, -9.16, 5.5], [6.805, -5.244, 5.5], [2.283, -5.244, 5.5], [6.805, -13.076, 5.5], [11.327, -5.244, 5.5], [11.327, -13.076, 5.5], [10.176, -9.79, 7.688], [5.654, -9.79, 7.688], [7.915, -5.874, 7.688], [3.393, -5.874, 7.688], [7.915, -13.706, 7.688], [1.132, -1.958, 7.688], [12.437, -13.706, 7.688], [7.951, -8.47, 7.658], [3.429, -8.47, 7.658], [5.69, -4.554, 7.658], [1.168, -4.554, 7.658], [5.69, -12.386, 7.658], [10.212, -4.554, 7.658], [10.212, -12.386, 7.658], [7.879, -11.11, 7.658], [3.357, -11.11, 7.658], [5.618, -7.194, 7.658], [12.401, -11.11, 7.658], [3.357, -3.278, 7.658], [10.14, -7.194, 7.658], [7.879, -3.278, 7.658], [7.913, -9.79, 9.778], [3.391, -9.79, 9.778], [5.652, -5.874, 9.778], [1.13, -5.874, 9.778], [3.391, -1.958, 9.778], [10.174, -5.874, 9.778], [10.174, -13.706, 9.778], [10.2, -11.11, 9.778], [5.678, -11.11, 9.778], [7.939, -7.194, 9.778], [3.417, -7.194, 9.778], [5.678, -3.278, 9.778], [1.156, -3.278, 9.778], [12.461, -15.026, 9.778], [5.627, -8.47, 9.778], [12.41, -12.386, 9.778], [3.366, -4.554, 9.778], [10.149, -8.47, 9.778], [1.105, -0.638, 9.778], [7.888, -4.554, 9.778], [7.888, -12.386, 9.778], [9.04, -11.748, 11.896], [4.524, -11.744, 11.887], [6.787, -7.838, 11.882], [2.258, -7.832, 11.876], [4.517, -3.918, 11.891], [11.299, -7.829, 11.883], [9.041, -3.915, 11.888], [6.786, -10.472, 11.886], [2.262, -10.475, 11.876], [4.532, -6.56, 11.876], [11.303, -10.473, 11.885], [2.255, -2.631, 11.9], [9.041, -6.553, 11.899], [6.784, -2.645, 11.894], [9.034, -9.1, 11.892], [4.52, -9.107, 11.881], [6.787, -5.197, 11.898], [2.254, -5.186, 11.871], [6.773, -13.019, 11.896], [11.3, -5.196, 11.903], [11.295, -13.021, 11.881], [10.172, -9.8, 13.965], [5.643, -9.777, 13.96], [7.922, -5.875, 14.026], [3.399, -5.867, 13.936], [7.904, -13.698, 13.981], [1.119, -1.961, 14.032], [12.432, -13.712, 13.949], [7.932, -8.478, 14.045], [3.423, -8.456, 13.989], [5.673, -4.541, 14.008], [1.151, -4.591, 13.97], [5.665, -12.368, 14.031], [10.198, -4.539, 14.01], [10.185, -12.418, 14.01], [7.892, -11.076, 14.017], [3.354, -11.089, 13.983], [5.629, -7.184, 13.99], [12.412, -11.132, 13.999], [3.359, -3.274, 14.008], [10.146, -7.216, 14.011], [7.889, -3.269, 14.023], [7.904, -9.799, 16.173], [3.408, -9.756, 16.049], [5.592, -5.852, 16.054], [1.174, -5.914, 16.071], [3.306, -1.976, 16.092], [10.182, -5.873, 16.045], [10.171, -13.701, 16.12], [10.336, -11.08, 16.066], [5.606, -11.007, 16.175], [7.856, -7.197, 16.224], [3.378, -7.162, 16.133], [5.622, -3.267, 16.146], [1.112, -3.392, 16.112], [12.468, -14.971, 16.139], [5.645, -8.457, 16.117], [12.505, -12.439, 16.135], [3.366, -4.596, 16.102], [10.168, -8.509, 16.138], [1.132, -0.554, 16.167], [7.881, -4.567, 16.172], [7.704, -12.418, 16.081], [14.442, -17.716, 18.355], [18.693, -21.153, 18.648], [21.604, -24.493, 18.732], [25.565, -25.801, 18.691], [17.241, -25.244, 18.688], [20.028, -29.222, 18.583], [22.244, -18.429, 18.582], [16.238, -20.254, 19.886], [19.16, -23.56, 20.086], [22.589, -27.434, 18.196], [26.15, -28.297, 20.098], [18.262, -27.515, 20.209], [19.813, -18.91, 20.19], [22.443, -21.546, 18.436], [13.587, -15.511, 22.264], [17.14, -18.308, 22.264], [20.693, -21.105, 22.264], [24.246, -23.903, 22.264], [16.494, -22.784, 22.264], [20.047, -25.581, 22.264], [23.6, -28.378, 22.264], [14.556, -17.935, 23.774], [18.109, -20.732, 23.774], [21.662, -23.53, 23.774], [25.215, -26.327, 23.774], [17.463, -25.208, 23.774], [21.016, -28.005, 23.774], [22.308, -19.054, 23.774], [15.525, -20.359, 26.045], [19.078, -23.157, 26.045], [22.631, -25.954, 26.045], [26.184, -28.751, 26.045], [18.432, -27.632, 26.045], [19.724, -18.681, 26.045], [23.277, -21.478, 26.045], [13.587, -15.511, 27.555], [17.14, -18.308, 27.555], [20.693, -21.105, 27.555], [24.246, -23.903, 27.555], [16.494, -22.784, 27.555], [20.047, -25.581, 27.555], [23.6, -28.378, 27.555]]}, "work_of_adhesion_is_capped": "The calculated work to part is larger than the metal's own work of cohesion, so the work of adhesion is the latter. The work to part is the interface's, and a margin of under about 0.1 J/m² doesn't settle which would break first.", "notes_on_the_results": {"warnings": ["The first layer's atoms have moved sideways against one another by 0.9 Å in rms, so that layer has turned or rearranged under the rest of the film, and the results are for that structure. In PET-MAD this placing takes 1.07 J/m² to part, against a median of 1.02 for all 16.", "Relaxed from where they part, the two sides would give 1.51 J/m². The work to part is less, since a side lies lower when it's relaxed as it was first made.", "To fit the cell, the film's area is enlarged by over 5%. The metal's surface energy is that strained film's. The comparison with measurements used unstrained ones, so it doesn't test this one.", "The work to part, the contact angle and any cap on the work of adhesion are the strained film's too. A thick film or a drop would shed the strain, and its values would need a less strained cell.", "In every placing that PET-MAD tried, some atom left its layer, so this interface is not abrupt."]}, "run_times": ["search of a film's placings with PET-MAD (168 atoms): 146 s on 16 vCPUs (AMD EPYC).", "r²SCAN+rVV10 relaxation of a slab, 5 runs (42 to 168 atoms): 63 to 1,492 s each on 16 vCPUs (Intel Xeon).", "r²SCAN+rVV10 relaxation of a metal's crystal and slab, 2 runs (8 atoms): 31 to 34 s each on 16 vCPUs (AMD EPYC, Intel Xeon)."]}